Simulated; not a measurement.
{"formula": "Li3Fe2RhO6", "space_group": "C2/m", "property": "effective masses", "method": {"name": "r²SCAN+U without spin–orbit coupling or phonons, as the bare bands' conductivity masses, averaged over each edge's carriers at 300 K", "program": "The DFT code and BoltzTraP2 26.3.1"}, "notes": ["A carrier's mass is the harmonic mean over directions.", "The distance to the next band is the least at one k-point, among the states within 0.1 eV of the edge.", "The moments are held in their order, which a real crystal may have lost at 300 K. Another order, even of nearly the same energy, can halve or double a heavy mass.", "Values are capped at 50 mₑ. A heavier mass is only rough, and the interpolation's noise can make it far too light.", "These masses can depend strongly on the U, and with the same U two codes differed by a quarter in one of our tests. Real carriers in such a crystal may hop as small polarons, which are left out.", "The remaining notes are on the crystal's structure and ground state.", "In our tests on oxides, the gap in r²SCAN with a U missed measured ones by 0.5 eV on average, and was about as often too wide as too narrow.", "r²SCAN+U can choose the wrong magnetic order, or give one to a crystal that really has none."], "caution": "Some of these results are doubtful; see the notes after them.", "structure": {"cell": {"a": 5.117, "b": 8.865, "c": 5.135, "beta": 109.34}, "sites": [["Li", "2a", 0, 0, 0], ["Li", "4g", 0, 0.3376, 0], ["Fe", "4h", 0, 0.167, 0.5], ["Rh", "2d", 0, 0.5, 0.5], ["O", "4i", 0.2409, 0, 0.7337], ["O", "8j", 0.2461, 0.3316, 0.7332]], "relaxed_in": "r²SCAN+U (U = 2.5 eV on Fe)", "starting_structure": "a guess, made by putting other elements into another crystal's structure, and relaxing or resizing it with learned potentials"}, "values": {"electron_mass_mₑ": 15, "electron_masses_by_direction_mₑ": {"along b": 9.7, "along a": 9.8, "normal to the ab plane": "over 50"}, "electron_density_of_states_mass_mₑ": 29, "effective_density_of_conduction_states_at_300_K_per_cm3": 3.9e+21, "distance_to_the_next_conduction_band_of_its_spin_eV": 0.0, "hole_mass_mₑ": 4.4, "hole_masses_by_direction_mₑ": {"along a": 3.6, "along b": 3.6, "normal to the ab plane": 8.1}, "hole_density_of_states_mass_mₑ": 7.1, "effective_density_of_valence_states_at_300_K_per_cm3": 4.8e+20, "distance_to_the_next_valence_band_of_its_spin_eV": 0.0}, "ground_state": {"method": "r²SCAN+U", "program": "dft", "energy_above_hull_meV_per_atom": 3, "magnetic_order": "antiferromagnetic"}, "notes_on_the_results": {"notes": ["Electrons: 9.70 mₑ along b, 9.80 along a and 5100 normal to the ab plane, with a harmonic mean of 14.6. Their density-of-states mass, with all bands and valleys, is 28.9 mₑ. Two bands of one spin meet at the edge, to within 5 meV.", "The magnetic cell is twice as large as the crystal's primitive cell. That folds the bands, so the next band can be the same one, brought from another wavevector."], "on_the_method": {"known_error": "We have no test on magnets or on bands as narrow as its electrons' and holes', whose masses depend strongly on the functional and the U, and whose real carriers often hop as small polarons."}}, "run_times": {"this_property": ["r²SCAN+U single point with band energies, 6 runs (24 atoms, 225 k-points, spin-polarised): from 13 s (bands at 1 k-point) to 1.7 min (bands at 320 k-points) on 16 vCPUs, summing to 5.2 min.", "BoltzTraP2, band interpolation and Boltzmann transport (24 atoms, 22 bands, 365 irreducible k-points): 13 s on 4 vCPUs (AMD EPYC).", "Together these used 84 vCPU-minutes."]}}